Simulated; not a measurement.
{"material": "P6₃/mmc Ti₂AlN(0001) on P4/mmm SrNb₄O₆(001)", "family": "joints between two conductors", "design": {"substrate": "SrNb4O6", "film": "Ti2AlN", "fit": 1}, "method": "One abrupt interface between two stoichiometric slabs in vacuum, at 0 K, with the film strained to the substrate. Indices are on the axes of each space group's standard setting. Each crystal was relaxed beforehand in r²SCAN+rVV10 in VASP. The learned potential PET-MAD ranked its faces and endings, and with D3 chose the arrangement, and but for magnetic metals and some other magnets set the film's thinning and inner displacements and each slab's far face, which DFT holds as they are. r²SCAN+rVV10 in our DFT code (PAW, 480 eV, dipole correction) relaxed up to 6 Å on each side of the interface, and the same atoms of each slab alone, for up to three pairs of endings. The values are those of the pair with the highest work of separation less the cost of its two cuts, which is the potential's less what the bare slabs gain in DFT.", "check_against_measurements": {"summary": "The works were compared with published values for 30 pairs. The 6 pairs of solid elements, whose values rest on estimated surface energies, were 0.27 J/m² off (root mean square), but the 24 of a metal on a carbide, nitride or boride, mostly measured as liquid drops and then raised by 28% (the median by which the solid metals' calculated surface energies exceed their liquids' measured surface tensions), were 1.3 J/m² too high on average, and their differences hardly beat predicting none (1.15 against 1.26 J/m²). The work functions of 41 faces, nearly all of elements, were 0.31 eV off, and 0.11 eV too low on average. Works between other compounds, and the distance, are unchecked. About a fifth of the library was added after this comparison: most of its magnets, ordered alloys and semimetals, every crystal of over 24 atoms, and those with Pr, Nd or a noble gas.", "properties": {"work of separation": {"bar": "missed, with an error in a change of 1.18 J/m², against a bar of 0.45 and 1.44 for predicting no change", "least_change_taken_as_resolved": "1.45 J/m²"}, "contact potential": {"bar": "missed, with an error in a change of 0.41 eV, against a bar of 0.30 and 0.82 for predicting no change", "least_change_taken_as_resolved": "0.45 eV"}}}, "warnings": ["Nothing tests how far the two crystals would react in time, or whether this interface could be grown. Other faces, endings or oxygen contents can give very different values."], "substrate": {"formula": "SrNb4O6", "space_group": "P4/mmm", "lattice_lengths_A": [4.162, 4.162, 16.19], "face": "(001)", "cells_in_the_ending": 1, "outer_planes_before_relaxing": "NbO₂, Nb₂O at 2.2 Å", "on_the_relaxed_bare_face": "each element's outermost atom lies at a depth of 0.0 Å for O, 0.1 Å for Nb and 10.2 Å for Sr", "bare_work_function_eV": 2.99}, "film": {"formula": "Ti2AlN", "space_group": "P6_3/mmc", "lattice_lengths_A": [2.975, 2.975, 13.605], "face": "(0001)", "cells_in_the_ending": 1, "outer_planes_before_relaxing": "Ti, N at 1.2 Å, Ti at 2.3 Å", "on_the_relaxed_bare_face": "each element's outermost atom lies at a depth of 0.0 Å for Ti, 1.2 Å for N and 4.6 Å for Al", "note": "The lattice lengths are the unstrained crystal's, and the bare levels the strained film's.", "bare_work_function_eV": 4.93}, "fit": "12 cells of Ti₂AlN(0001) on 5 of SrNb₄O₆(001), with [11-20] along [110], in 86.6 Å² and 206 atoms; the film is strained by −1.1% and −4.8% in the plane and +1.8% along its normal", "values": {"work_of_separation_J_per_m2": 2.31, "shortest_distance_across_A": 2.08, "contact_potential_eV": 1.93}, "standard_errors": {}, "definitions": {"work_of_separation_J_per_m2": "The energy to part the interface into two relaxed slabs, with the film still strained.", "shortest_distance_across_A": "The shortest distance between an atom of the substrate and one of the film.", "contact_potential_eV": "The film's work function less the substrate's, on the bare faces that join."}, "search": ["the learned potential PET-MAD, with D3's dispersion, relaxed 32 placings of 4 pairs of endings, and has a work of separation of 2.88 J/m² for this one", "SrNb₄O₆ ends, before relaxing and in one cell of its face, in NbO₂, Nb₂O at 2.2 Å", "Ti₂AlN ends, before relaxing and in one cell of its face, in Ti, N at 1.2 Å, Ti at 2.3 Å"], "other_endings": ["in the same DFT with SrNb₄O₆ ending in SrO, NbO₂ at 2.0 Å, which ranks 0.97 J/m² behind: contact potential +3.37 eV and work of separation 1.32 J/m², with a bare work function of 1.56 eV for SrNb₄O₆ and Ti–O nearest across (its joined cell's furthest atom, of Sr, moved 0.55 Å)"], "bonding": "shortest distance across 2.08 Å (Ti–O, the film's atom first); contacts within 1.17 times their covalent radii and 0.7 Å of both atoms' shortest: Ti–O 20.8 per nm² at 2.08–2.42 Å, Ti–Nb 6.9 per nm² at 2.49–2.69 Å", "structure": {"cell_A": [[4.162, 4.162, 0.0], [-12.486, 8.324, 0.0], [0.0, 0.0, 40.96]], "symbols": "Sr O Nb O O O Sr O O Nb Nb Nb O Nb O O O Nb Nb Nb O O Sr O Nb O O O Sr O O Nb Nb Nb O Nb O O O Nb Nb Nb O O Sr O Nb O O O Sr O O Nb Nb Nb O Nb O O O Nb Nb Nb O O Sr O Nb O O O Sr O O Nb Nb Nb O Nb O O O Nb Nb Nb O O Sr O Nb O O O Sr O O Nb Nb Nb O Nb O O O Nb Nb Nb O O Al Ti N Ti Al Ti N Ti Al Ti N Ti Al Ti N Ti Al Ti N Ti Al Ti N Ti Al Ti N Ti Al Ti N Ti Al Ti N Ti Al Ti N Ti Al Ti N Ti Al Ti N Ti Al Ti N Ti Al Ti N Ti Al Ti N Ti Al Ti N Ti Al Ti N Ti Al Ti N Ti Al Ti N Ti Al Ti N Ti Al Ti N Ti Al Ti N Ti Al Ti N Ti Al Ti N Ti", "substrate_atoms": 110, "positions_from_the_learned_potential_A": [[-8.3, 8.33, 6.9], [-6.27, 10.39, 6.55], [-6.24, 10.4, 8.49], [-8.33, 10.41, 8.49], [-6.24, 8.32, 8.49], [-6.25, 10.4, 10.44], [-8.32, 8.33, 10.67], [-8.32, 10.41, 12.38], [-6.24, 8.32, 12.38], [-6.24, 10.41, 12.56], [-8.32, 10.41, 14.51], [-6.24, 8.32, 14.51], [-8.32, 8.32, 14.6], [-6.22, 10.38, 16.68], [-8.32, 10.4, 16.6], [-6.23, 8.32, 16.7], [-8.32, 8.33, 18.66], [-8.3, 10.4, 18.68], [-6.24, 8.31, 18.84], [-6.35, 10.53, 20.68], [-8.37, 10.46, 20.81], [-6.27, 8.38, 21.49], [-4.14, 4.17, 6.9], [-2.11, 6.23, 6.55], [-2.08, 6.24, 8.49], [-4.17, 6.24, 8.49], [-2.07, 4.16, 8.49], [-2.09, 6.24, 10.44], [-4.16, 4.17, 10.67], [-4.16, 6.24, 12.38], [-2.08, 4.16, 12.38], [-2.08, 6.24, 12.56], [-4.16, 6.24, 14.51], [-2.08, 4.16, 14.51], [-4.16, 4.16, 14.6], [-2.11, 6.27, 16.7], [-4.17, 6.26, 16.71], [-2.1, 4.17, 16.6], [-4.16, 4.16, 18.7], [-4.17, 6.24, 18.87], [-2.08, 4.17, 18.68], [-1.95, 6.12, 20.67], [-4.13, 6.2, 21.36], [-2.03, 4.1, 20.81], [-4.14, 8.33, 6.9], [-6.27, 6.23, 6.55], [-6.24, 6.24, 8.49], [-8.33, 6.24, 8.49], [-6.24, 4.16, 8.49], [-6.25, 6.24, 10.44], [-4.16, 8.33, 10.67], [-8.32, 6.24, 12.38], [-6.24, 4.16, 12.38], [-6.24, 6.24, 12.56], [-8.32, 6.24, 14.51], [-6.24, 4.16, 14.51], [-4.16, 8.32, 14.6], [-6.24, 6.24, 16.75], [-8.31, 6.24, 16.7], [-6.26, 4.17, 16.71], [-4.16, 8.32, 18.71], [-8.31, 6.24, 18.84], [-6.24, 4.17, 18.86], [-6.25, 6.25, 20.78], [-8.38, 6.28, 21.49], [-2.04, 8.29, 21.38], [-12.47, 8.33, 6.9], [2.05, 2.06, 6.55], [-10.4, 10.4, 8.49], [-0.0, 2.08, 8.49], [-10.4, 8.32, 8.49], [2.07, 2.07, 10.44], [-12.48, 8.33, 10.67], [0.0, 2.08, 12.38], [-10.41, 8.32, 12.38], [2.08, 2.08, 12.56], [0.0, 2.08, 14.51], [-10.41, 8.32, 14.51], [0.0, 0.0, 14.6], [2.08, 2.09, 16.66], [-0.0, 2.08, 16.64], [-10.4, 8.32, 16.6], [-0.0, 0.0, 18.64], [0.0, 2.08, 18.75], [-10.4, 8.31, 18.68], [-10.39, 10.4, 20.61], [0.01, 2.08, 21.0], [-10.45, 8.38, 20.81], [0.02, 4.17, 6.9], [-2.11, 2.06, 6.55], [-2.08, 2.08, 8.49], [-0.0, 6.24, 8.49], [2.09, 4.16, 8.49], [-2.09, 2.07, 10.44], [0.01, 4.17, 10.67], [0.0, 6.24, 12.38], [2.08, 4.16, 12.38], [-2.08, 2.08, 12.56], [0.0, 6.24, 14.51], [2.08, 4.16, 14.51], [0.0, 4.16, 14.6], [-2.08, 2.08, 16.66], [-0.01, 6.26, 16.6], [2.07, 4.17, 16.64], [0.01, 4.16, 18.64], [-0.01, 6.24, 18.68], [2.08, 4.16, 18.75], [-2.07, 2.08, 20.61], [0.07, 6.2, 20.81], [2.09, 4.16, 21.0], [-2.87, 4.96, 34.41], [-2.4, 6.57, 32.16], [-4.01, 6.1, 30.96], [-2.85, 4.94, 29.77], [-2.38, 6.55, 27.53], [-2.85, 4.91, 25.31], [-4.05, 6.08, 24.2], [-2.51, 6.68, 23.05], [-0.79, 7.04, 34.41], [-4.48, 4.49, 32.16], [-1.93, 8.18, 30.96], [-0.77, 7.02, 29.77], [-4.46, 4.46, 27.53], [-0.74, 7.02, 25.31], [-6.07, 4.06, 24.2], [-4.57, 4.58, 22.86], [-0.09, 4.27, 34.41], [0.38, 5.87, 32.16], [-1.23, 5.41, 30.96], [-0.07, 4.24, 29.77], [0.4, 5.85, 27.53], [-0.06, 4.23, 25.23], [-1.27, 5.44, 24.14], [0.28, 5.94, 22.85], [0.6, 1.49, 34.41], [1.07, 3.1, 32.16], [-0.54, 2.63, 30.96], [0.62, 1.47, 29.77], [1.09, 3.08, 27.53], [0.61, 1.47, 25.22], [-0.57, 2.64, 23.98], [1.07, 3.11, 22.83], [-2.17, 2.19, 34.41], [-1.7, 3.79, 32.16], [-3.32, 3.33, 30.96], [-2.15, 2.16, 29.77], [-1.68, 3.77, 27.53], [-2.15, 2.16, 25.22], [-3.35, 3.36, 24.04], [-1.77, 3.9, 22.85], [2.68, 3.57, 34.41], [-1.01, 1.02, 32.16], [1.54, 4.71, 30.96], [2.7, 3.55, 29.77], [-0.99, 1.0, 27.53], [2.7, 3.56, 25.22], [1.53, 4.74, 23.98], [-1.01, 1.01, 22.82], [-9.11, 9.12, 34.41], [-8.64, 10.73, 32.16], [-10.25, 10.26, 30.96], [-9.09, 9.1, 29.77], [-8.62, 10.71, 27.53], [-9.09, 9.1, 25.27], [-10.25, 10.26, 24.08], [-8.58, 10.66, 22.86], [-7.03, 11.2, 34.41], [-10.72, 8.65, 32.16], [-8.17, 12.34, 30.96], [-7.01, 11.18, 29.77], [-10.7, 8.63, 27.53], [-7.02, 11.19, 25.27], [-8.16, 12.33, 24.01], [-10.65, 8.59, 22.86], [-6.34, 8.43, 34.41], [-5.86, 10.04, 32.16], [-7.48, 9.57, 30.96], [-6.32, 8.4, 29.77], [-5.84, 10.01, 27.53], [-6.33, 8.41, 25.36], [-7.46, 9.54, 24.11], [-5.77, 9.94, 23.04], [-5.64, 5.65, 34.41], [-5.17, 7.26, 32.16], [-6.78, 6.79, 30.96], [-5.62, 5.63, 29.77], [-5.15, 7.24, 27.53], [-5.62, 5.63, 25.37], [-6.78, 6.79, 24.2], [-5.17, 7.26, 23.01], [-8.42, 6.35, 34.41], [-7.94, 7.95, 32.16], [-9.56, 7.49, 30.96], [-8.4, 6.32, 29.77], [-7.92, 7.93, 27.53], [-8.4, 6.34, 25.36], [-9.53, 7.47, 24.11], [-7.86, 7.87, 22.9], [-3.56, 7.74, 34.41], [-7.25, 5.18, 32.16], [-4.7, 8.88, 30.96], [-3.54, 7.71, 29.77], [-7.23, 5.16, 27.53], [-3.53, 7.7, 25.37], [-4.68, 8.85, 24.24], [-7.25, 5.18, 23.01]], "relaxed_positions_A": [[-8.3, 8.33, 6.9], [-6.27, 10.39, 6.55], [-6.24, 10.4, 8.49], [-8.33, 10.41, 8.49], [-6.24, 8.32, 8.49], [-6.25, 10.4, 10.44], [-8.32, 8.33, 10.67], [-8.32, 10.41, 12.38], [-6.24, 8.32, 12.38], [-6.24, 10.41, 12.56], [-8.32, 10.41, 14.51], [-6.24, 8.32, 14.51], [-8.32, 8.32, 14.6], [-6.23, 10.39, 16.63], [-8.32, 10.4, 16.6], [-6.23, 8.32, 16.69], [-8.32, 8.32, 18.64], [-8.32, 10.4, 18.69], [-6.24, 8.33, 18.84], [-6.35, 10.51, 20.69], [-8.37, 10.49, 20.8], [-6.27, 8.37, 21.35], [-4.14, 4.17, 6.9], [-2.11, 6.23, 6.55], [-2.08, 6.24, 8.49], [-4.17, 6.24, 8.49], [-2.07, 4.16, 8.49], [-2.09, 6.24, 10.44], [-4.16, 4.17, 10.67], [-4.16, 6.24, 12.38], [-2.08, 4.16, 12.38], [-2.08, 6.24, 12.56], [-4.16, 6.24, 14.51], [-2.08, 4.16, 14.51], [-4.16, 4.16, 14.6], [-2.1, 6.26, 16.65], [-4.17, 6.25, 16.67], [-2.09, 4.17, 16.61], [-4.17, 4.17, 18.68], [-4.18, 6.25, 18.83], [-2.08, 4.16, 18.71], [-1.98, 6.15, 20.78], [-4.16, 6.15, 21.05], [-2.04, 4.1, 20.82], [-4.14, 8.33, 6.9], [-6.27, 6.23, 6.55], [-6.24, 6.24, 8.49], [-8.33, 6.24, 8.49], [-6.24, 4.16, 8.49], [-6.25, 6.24, 10.44], [-4.16, 8.33, 10.67], [-8.32, 6.24, 12.38], [-6.24, 4.16, 12.38], [-6.24, 6.24, 12.56], [-8.32, 6.24, 14.51], [-6.24, 4.16, 14.51], [-4.16, 8.32, 14.6], [-6.24, 6.24, 16.67], [-8.32, 6.23, 16.69], [-6.25, 4.16, 16.67], [-4.15, 8.32, 18.73], [-8.33, 6.24, 18.84], [-6.25, 4.18, 18.83], [-6.24, 6.24, 20.75], [-8.37, 6.27, 21.36], [-1.99, 8.32, 21.05], [-12.47, 8.33, 6.9], [2.05, 2.06, 6.55], [-10.4, 10.4, 8.49], [-0.0, 2.08, 8.49], [-10.4, 8.32, 8.49], [2.07, 2.07, 10.44], [-12.48, 8.33, 10.67], [0.0, 2.08, 12.38], [-10.41, 8.32, 12.38], [2.08, 2.08, 12.56], [0.0, 2.08, 14.51], [-10.41, 8.32, 14.51], [0.0, 0.0, 14.6], [2.08, 2.08, 16.61], [-0.0, 2.09, 16.63], [-10.4, 8.32, 16.6], [-0.0, 0.0, 18.59], [-0.01, 2.08, 18.74], [-10.4, 8.32, 18.69], [-10.41, 10.41, 20.63], [0.0, 2.1, 20.96], [-10.49, 8.38, 20.8], [0.02, 4.17, 6.9], [-2.11, 2.06, 6.55], [-2.08, 2.08, 8.49], [-0.0, 6.24, 8.49], [2.09, 4.16, 8.49], [-2.09, 2.07, 10.44], [0.01, 4.17, 10.67], [0.0, 6.24, 12.38], [2.08, 4.16, 12.38], [-2.08, 2.08, 12.56], [0.0, 6.24, 14.51], [2.08, 4.16, 14.51], [0.0, 4.16, 14.6], [-2.09, 2.08, 16.63], [-0.01, 6.25, 16.61], [2.07, 4.16, 16.63], [0.0, 4.16, 18.61], [-0.0, 6.25, 18.71], [2.08, 4.17, 18.74], [-2.06, 2.06, 20.61], [0.07, 6.2, 20.82], [2.06, 4.16, 20.96], [-2.82, 4.91, 34.45], [-2.35, 6.52, 32.19], [-3.96, 6.05, 31.0], [-2.8, 4.89, 29.8], [-2.33, 6.5, 27.57], [-2.84, 4.87, 25.33], [-4.02, 6.04, 24.19], [-2.42, 6.58, 23.2], [-0.74, 6.99, 34.45], [-4.43, 4.44, 32.19], [-1.88, 8.13, 31.0], [-0.72, 6.97, 29.8], [-4.41, 4.41, 27.57], [-0.71, 7.01, 25.33], [-6.04, 4.02, 24.19], [-4.54, 4.55, 22.74], [-0.05, 4.22, 34.45], [0.42, 5.82, 32.19], [-1.19, 5.36, 31.0], [-0.03, 4.19, 29.8], [0.44, 5.8, 27.57], [-0.03, 4.19, 25.27], [-1.22, 5.38, 24.21], [0.29, 5.9, 22.86], [0.65, 1.44, 34.45], [1.12, 3.05, 32.19], [-0.49, 2.58, 31.0], [0.67, 1.42, 29.8], [1.14, 3.03, 27.57], [0.64, 1.43, 25.24], [-0.54, 2.61, 24.02], [1.09, 3.08, 22.85], [-2.13, 2.14, 34.45], [-1.66, 3.74, 32.19], [-3.27, 3.28, 31.0], [-2.11, 2.11, 29.8], [-1.64, 3.72, 27.57], [-2.13, 2.13, 25.23], [-3.31, 3.31, 24.05], [-1.74, 3.87, 22.86], [2.73, 3.52, 34.45], [-0.96, 0.97, 32.19], [1.59, 4.66, 31.0], [2.75, 3.5, 29.8], [-0.94, 0.95, 27.57], [2.74, 3.52, 25.23], [1.56, 4.71, 24.02], [-1.0, 1.0, 22.84], [-9.07, 9.07, 34.45], [-8.59, 10.68, 32.19], [-10.21, 10.21, 31.0], [-9.04, 9.05, 29.8], [-8.57, 10.66, 27.57], [-9.06, 9.06, 25.27], [-10.22, 10.23, 24.09], [-8.56, 10.62, 22.86], [-6.98, 11.15, 34.45], [-10.67, 8.6, 32.19], [-8.13, 12.29, 31.0], [-6.96, 11.13, 29.8], [-10.65, 8.58, 27.57], [-6.98, 11.15, 25.26], [-8.12, 12.28, 24.01], [-10.62, 8.56, 22.86], [-6.29, 8.38, 34.45], [-5.82, 9.99, 32.19], [-7.43, 9.52, 31.0], [-6.27, 8.36, 29.8], [-5.8, 9.96, 27.57], [-6.3, 8.37, 25.35], [-7.43, 9.5, 24.1], [-5.75, 9.91, 23.03], [-5.6, 5.6, 34.45], [-5.12, 7.21, 32.19], [-6.74, 6.74, 31.0], [-5.58, 5.58, 29.8], [-5.1, 7.19, 27.57], [-5.6, 5.6, 25.35], [-6.74, 6.75, 24.19], [-5.12, 7.23, 22.99], [-8.37, 6.3, 34.45], [-7.9, 7.9, 32.19], [-9.51, 7.44, 31.0], [-8.35, 6.27, 29.8], [-7.88, 7.88, 27.57], [-8.37, 6.3, 25.35], [-9.5, 7.43, 24.1], [-7.83, 7.83, 22.87], [-3.52, 7.69, 34.45], [-7.21, 5.13, 32.19], [-4.66, 8.83, 31.0], [-3.49, 7.66, 29.8], [-7.19, 5.11, 27.57], [-3.51, 7.68, 25.4], [-4.64, 8.8, 24.23], [-7.22, 5.12, 22.99]], "largest_force_eV_per_A": 0.079}, "run_times": ["structure search with the learned potential PET-MAD and D3 (206 atoms): 475 s on 16 vCPUs (AMD EPYC).", "r²SCAN+rVV10 relaxation of a slab in our DFT code, 4 runs (96 to 206 atoms): 138 to 2,001 s each on 16 vCPUs (AMD EPYC).", "r²SCAN+rVV10 single point of a slab in our DFT code, 2 runs (110 to 206 atoms): 364 to 4,462 s each on 16 vCPUs (AMD EPYC).", "r²SCAN+rVV10 single point of a slab in our DFT code, 3 runs (96 to 206 atoms): 72 to 452 s each on 16 vCPUs (AMD EPYC, Intel Xeon).", "r²SCAN+rVV10 relaxation of a slab in our DFT code (110 atoms): 762 s on 16 vCPUs (AMD EPYC)."]}